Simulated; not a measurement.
{"formula": "YMn2Si", "space_group": "R3m", "property": "magnetocrystalline anisotropy and orbital moments", "method": {"name": "r²SCAN with spin–orbit coupling, in the projected form, by second variation, summed by tetrahedra", "program": "dft", "known_error": "On 20 ferromagnetic metals in our tests, given their measured structures and orders, it had the measured easy direction for 16 and the anisotropy constant within a factor of two for 10, but another order can reverse its sign. r²SCAN has no unique form for spins that can tilt. On 60 random magnets with small cells, in the DFT code but with smearing, older PAW data and coarser k-meshes, the spin–orbit part in its multicollinear form, which we trust less, differed from the projected form's by a median of 21%, and had the other sign for 6. In the projected form, second variation came within 10% of self-consistent runs for 56 of the 58 of those that had both."}, "notes": ["In the calculated order, spins are opposed in all of the Mn1–Mn2 pairs at 2.42 Å. An element's sites are numbered as they come in the structure. The real crystal's pattern can be another.", "The anisotropy is for 0 K, and includes the dipolar energy. We haven't tested the orbital moments against measurements.", "The remaining notes are on the crystal's structure and ground state.", "r²SCAN can give a metal moments that are too large, or that the real one lacks, and can choose the wrong order.", "r²SCAN's large moments on Mn made several metals' volumes over 5% too large in our tests."], "structure": {"cell": {"a": 4.106, "c": 15.185}, "sites": [["Y", "3a", 0, 0, 0], ["Mn", "3a", 0, 0, 0.2011], ["Mn", "3a", 0, 0, 0.5034], ["Si", "3a", 0, 0, 0.7906]], "relaxed_in": "r²SCAN", "starting_structure": "a calculated one from the Alexandria database"}, "values": {"anisotropy_constant_MJ_per_m3": 1.42, "anisotropy_energy_meV_per_magnetic_atom": 0.33, "easy_axis": "c", "direction_is_clear_of_the_k_point_error": true, "orbital_moments_μB": {"spins along c": {"Mn1": 0.007, "Mn2": 0.033}, "spins along a": {"Mn1": 0.009, "Mn2": 0.013}}}, "ground_state": {"method": "r²SCAN", "program": "dft", "energy_above_hull_meV_per_atom": 102, "magnetic_order": "antiferromagnetic"}, "notes_on_the_results": {"notes": ["Spin–orbit coupling is added to the collinear state by second variation. In r²SCAN the spin moments within atomic spheres are Mn1 ±3.36, Mn2 ±3.06 μB.", "The easy axis is c. Spins at right angles to it, along a, cost 0.327 meV per magnetic atom more, so K = 1.42 MJ/m³, to within about 0.03 from the k-points and how they are summed.", "In meV per magnetic atom, the energy along a less that along c is made of +0.253 from spin–orbit coupling in second variation with smearing, +0.015 from removing the smearing and +0.060 from the dipolar fields between the atoms (without a sample's shape). Half the change in each element's spin–orbit energy is Y +0.029, Mn +0.216, Si +0.005. That splits what two elements cause together equally between them, and would add up to the first part if second order were exact.", "Orbital moments are means over a site's atoms, projected on orthogonalised (Löwdin) atomic orbitals, in second variation, and positive where parallel to the atom's spin.", "The dipolar part is summed over the spin density of the run without spin–orbit coupling. It leaves out each atom's field on itself, taking an atom to be all the points that lie nearest to it. With touching spheres as the atoms, it would be +0.069 meV per magnetic atom, in place of +0.060.", "In its projected form, r²SCAN sees the spin density only along the direction that is being tested, so a tilt of the spins away from that direction has no exchange field.", "The finest k-mesh has 3,136 points. The directions' energies are summed on it by tetrahedra, which have no smearing but converge more slowly with the k-mesh. The density, the spin and orbital moments and the elements' shares have a Gaussian smearing of 0.1 eV. The PAW data and the cutoff, of 528 eV, are the defaults of the DFT code."]}, "run_times": {"this_property": ["r²SCAN single point (8 atoms, 392 k-points, spin-polarised): 22 s on 4 vCPUs (Intel Xeon).", "NumPy and SciPy, dipolar sum over the spin density: 4 s on 4 vCPUs (Intel Xeon).", "r²SCAN single point with force-theorem magnetic anisotropy, continued from the converged state, 2 runs (8 atoms, 392 k-points, spin-polarised): 74 s and 4.5 min (3,136-point k-mesh for the non-self-consistent bands) on 4 vCPUs (Intel Xeon).", "Together these used 25 vCPU-minutes."]}}